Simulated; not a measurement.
{"formula": "TlGaPaCl6", "space_group": "P-31c", "property": "magnetic ordering temperature, exchange couplings and magnons", "method": {"name": "r²SCAN+rVV10 fit to collinear orders' energies, with a classical Monte Carlo", "program": "The DFT code and UppASD 6.0.2", "known_error": "Our tests had too few crystals with such spins to give its error."}, "notes": ["These values belong to the calculated collinear order, which may well not be the real one, and another order would have others.", "The couplings are from the energies of collinear orders, with the relaxed crystal held. 9 runs were made, in cells of up to 36 atoms. The k-meshes have 9 to 18 points.", "The remaining notes are on the crystal's structure and ground state.", "Few compounds of Pa have been made, so a missing competing phase is likelier than usual.", "A partly filled 5f shell has several states in r²SCAN, and a calculation can end in one that is up to 0.1 eV per atom above the lowest, with another gap and another ranking of the magnetic orders.", "r²SCAN puts the filled 5f levels of protactinium too high and the empty ones too low, so the real gap may be much wider than r²SCAN's, as it was by 1.5 to 2 eV in our tests of three dioxides.", "With spin–orbit coupling a gap in r²SCAN+rVV10 is usually too narrow, so it needn't be nearer the real one than the gap without.", "r²SCAN+rVV10 can choose the wrong magnetic order, or give one to a crystal that really has none."], "caution": "Some of these results are doubtful; see the notes after them.", "structure": {"cell": {"a": 7.475, "c": 12.251}, "sites": [["Tl", "2b", 0, 0, 0], ["Ga", "2c", "1/3", "2/3", 0.25], ["Pa", "2d", "2/3", "1/3", 0.25], ["Cl", "12i", 0.0317, 0.3815, 0.6285]], "relaxed_in": "r²SCAN+rVV10", "starting_structure": "a calculated one from the Alexandria database"}, "values": {"curie_temperature_K": null}, "ground_state": {"method": "r²SCAN+rVV10", "program": "dft", "energy_above_hull_meV_per_atom": 78, "magnetic_order": "ferromagnetic", "kind_of_order_is_decided_in_this_method": false}, "notes_on_the_results": {"notes": ["The fit is too poor for any of the figures below to be given as a value. Such a misfit comes from couplings of more than two spins, from orbitals that are filled differently in different orders, or from longer couplings than could be fitted.", "They are fitted to E = −Σ J e·e over pairs of unit vectors, so a positive J favours parallel spins. There are 2 couplings, out to 7.5 Å, which take in those of longer bonds. Of the couplings, 1 is too small to tell from none, and taken as none. The fit misses the energies by 0.01 meV per spin, where those energies span 0.03 meV per spin. The spins are Pa 1.0 μB, by the orders' net moments. Spin–orbit coupling is left out, and the functional describes the f moments of Pa badly, so what follows may be far from the truth.", "No coupling reaches 0.01 meV, so its spins are as good as free, and there are no values.", "The remaining notes are on the crystal's structure and ground state.", "The ground state's moments on protactinium are the spins alone, without the orbital moments that spin–orbit coupling brings. The real moments on protactinium, and their order, may be quite different, or they may vanish.", "The magnetic order is undecided, since the lowest states are too close to rank with confidence. The spins lie 7.5 Å or more apart and hardly couple, so they would be paramagnetic at all but the lowest temperatures."]}, "run_times": {"this_property": ["r²SCAN+rVV10 single point, 2 runs (18 atoms, 18 k-points, spin-polarised): 24 to 32 s each on 4 vCPUs (Intel Xeon).", "r²SCAN+rVV10 single point, 7 runs (36 atoms, spin-polarised): from 11 s (9 k-points) to 25 s (12 k-points) on 16 vCPUs (Intel Xeon), summing to 2.0 min.", "Together these used 35 vCPU-minutes."]}}